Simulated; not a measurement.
{"formula": "La4Ti5Si4O22", "space_group": "C2/m", "property": "refractive index and optical absorption", "method": {"name": "r²SCAN+U by independent particles, moved to HSE06's gap, without excitons, local fields, phonons or spin–orbit coupling", "program": "dft", "known_error": "We have no test on magnets, and in our tests on 54 other crystals with direct gaps over 1.2 eV, it missed the refractive index measured below the gap by 3% on average."}, "notes": ["HSE06 can hold up moments and open a false gap in a compound that is really a metal, as many with one d electron or a mixed valence are.", "The onsets share the error of HSE06's gap. In our tests on seven magnetic oxides of Ti or V, HSE06's gap was 0.9 to 2.2 eV wider than the measured one.", "Coordinates of k are in the reciprocal axes of the conventional cell.", "The remaining notes are on the crystal's structure and ground state.", "r²SCAN+U can choose the wrong magnetic order, or give one to a crystal that really has none.", "A U can give moments to a compound with one d electron that really has none, as it does the metal SrVO₃, and VO₂, whose ions really pair."], "caution": "Some of these results are doubtful; see the notes after them.", "structure": {"cell": {"a": 13.616, "b": 5.727, "c": 11.164, "beta": 100.71}, "sites": [["La", "4i", 0.1432, 0, 0.2585], ["La", "4i", 0.4298, 0, 0.2544], ["Ti", "2a", 0, 0, 0], ["Ti", "2b", 0, 0.5, 0], ["Ti", "2c", 0, 0, 0.5], ["Ti", "4e", 0.25, 0.25, 0], ["Si", "4i", 0.2038, 0, 0.7294], ["Si", "4i", 0.3608, 0, 0.544], ["O", "4i", 0.0901, 0, 0.6584], ["O", "4i", 0.1498, 0, 0.0214], ["O", "4i", 0.2806, 0, 0.6356], ["O", "4i", 0.3116, 0, 0.4031], ["O", "4i", 0.3592, 0, 0.0262], ["O", "8j", 0.0218, 0.2563, 0.1311], ["O", "8j", 0.0709, 0.2683, 0.4131], ["O", "8j", 0.2245, 0.2347, 0.8117]], "relaxed_in": "r²SCAN+U (U = 1.4 eV on Ti)", "starting_structure": "a calculated one from the Materials Project"}, "values": {"refractive_index_at_long_wavelengths": 2.2, "electronic_permittivity": 4.83, "refractive_index_at_589_nm": 1.86, "refractive_index_at_589_nm_by_polarisation": {"at 38° from a": 1.66, "at 38° from b": 1.86, "perpendicular to the ab plane": 2.06}, "birefringence_at_long_wavelengths": 0.427, "birefringence_at_589_nm": 0.397, "abbe_number": null, "onset_of_direct_absorption_at_1_per_μm_eV": 1.16, "onset_above_band_gap_eV": 0.1, "onset_of_direct_absorption_at_10_per_μm_eV": 1.25, "direct_absorption_at_589_nm_per_μm": 5.4, "efficiency_of_an_ideal_solar_cell_0.5_μm_thick_by_direct_absorption_percent": 29.3}, "ground_state": {"method": "r²SCAN+U", "program": "dft", "energy_above_hull_meV_per_atom": 0, "magnetic_order": "ferrimagnetic", "kind_of_order_is_decided_in_this_method": false}, "notes_on_the_results": {"notes": ["Every transition is moved up by 0.59 eV, which makes the least direct gap 1.16 eV, as in HSE06. The band gap in HSE06 is 1.06 eV, and without a phonon or the flip of a spin nothing is absorbed between the two.", "The transition across r²SCAN+U's least direct gap, at the zone-boundary point k = (0.5, 0.5, −0.5), is weak: its Kane energy 2|p|²/m is 0.43 eV, as a mean over polarisations. No transition at that point up to 3.0 eV higher has a mean Kane energy of 1 eV. But absorption is strong just above that gap, so the transition across the least direct gap doesn't describe the edge.", "Some polarisation reaches 1 per μm at 1.16 eV, and at 2.77 eV all of them do, a spread of 1.61 eV. The first polarisation lies at 8° from b and the last nearly perpendicular to the ab plane, 82° apart.", "Up to 8 eV, the mean ε₂, smoothed, has peaks of 2.8 at 1.3 eV, 1.6 at 1.9 eV and 2.8 at 6.6 eV.", "Light of 589 nm lies above the direct gap, so the index there is the real part of a complex one, which we haven't tested and which can change fast with the wavelength. The mean index doesn't rise from 656 nm to 486, where it is 2.15 and 1.82, so it has no Abbe number.", "Sunlight (AM1.5G) offers 45.2 mA/cm² above the band gap of 1.06 eV, of which a film 500 nm thick on a mirror, with no reflection at its front, absorbs 41.6 by direct transitions. With only the radiative loss of a perfect absorber with that gap, a film's efficiency would be 29.3%. That is as uncertain as the absorption near the edge.", "The shift exceeds the gap that it corrects, so the strength of the absorption near the edge is uncertain. Where that absorption is strong, the index is uncertain too, even at long wavelengths. In a magnet one shift for all transitions is crude, and those within an ion's own shell, which colour many such crystals, are missing. Its magnetic order, with its orbitals, has less symmetry than the given structure, and so adds to any difference between polarisations. Domains, or warmth, would average that part out. r²SCAN+U misplaces the f levels of La, so the transitions from or to them are unreliable.", "The remaining notes are on the crystal's structure and ground state.", "The magnetic order is undecided, since the lowest states are too close to rank with confidence."]}, "run_times": {"this_property": ["HSE06 single point with band energies, 2 runs (35 atoms, 18 k-points, bands at 2 k-points, spin-polarised): 19 to 23 min each on 16 vCPUs (AMD EPYC).", "PBEsol+U single point, 2 runs (35 atoms, 6 k-points, spin-polarised): 18 to 30 s each on 4 vCPUs (AMD EPYC).", "PBEsol+U search for the lowest filling of the orbitals (35 atoms, 6 k-points, spin-polarised, light settings): 3.5 min on 4 vCPUs (AMD EPYC).", "r²SCAN+U single point with independent-particle optics, 2 runs (35 atoms, 120 k-points, spin-polarised): 2.9 min (1 k-point for the optics, 117 empty bands) and 99 min (169 empty bands) on 16 vCPUs (AMD EPYC).", "Together these used 39 vCPU-hours."]}}